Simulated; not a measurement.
{"formula": "RbK2GdCr2O8", "space_group": "C2", "property": "refractive index and optical absorption", "method": {"name": "r²SCAN+U by independent particles, moved to HSE06's gap, without excitons, local fields, phonons or spin–orbit coupling", "program": "dft", "known_error": "We have no test on magnets, and in our tests on 54 other crystals with direct gaps over 1.2 eV, it missed the refractive index measured below the gap by 3% on average."}, "notes": ["HSE06 can hold up moments and open a false gap in a compound that is really a metal, as many with one d electron or a mixed valence are.", "The onsets share the error of HSE06's gap. In our tests on 44 magnetic insulators of 3d metals, HSE06 missed the measured gap, mostly an edge of absorption, by 0.7 eV on average, and was usually too wide.", "Coordinates of k are in the reciprocal axes of the conventional cell.", "The remaining notes are on the crystal's structure and ground state.", "In our tests on oxides, the gap in r²SCAN with a U missed measured ones by 0.5 eV on average, and was about as often too wide as too narrow.", "r²SCAN+U can choose the wrong magnetic order, or give one to a crystal that really has none.", "With a U, an order of the d orbitals can distort a crystal far more than it really does."], "caution": "Some of these results are doubtful; see the notes after them.", "values": {"refractive_index_at_long_wavelengths": 1.92, "electronic_permittivity": 3.7, "refractive_index_at_589_nm": 2.1, "refractive_index_at_589_nm_by_polarisation": {"nearly perpendicular to the bc plane": 2.06, "along b": 2.08, "at 7° from c": 2.16}, "birefringence_at_long_wavelengths": 0.099, "birefringence_at_589_nm": 0.101, "abbe_number": null, "onset_of_direct_absorption_at_1_per_μm_eV": 2.35, "onset_above_band_gap_eV": 0.04, "onset_of_direct_absorption_at_10_per_μm_eV": 2.59, "direct_absorption_at_589_nm_per_μm": 0, "efficiency_of_an_ideal_solar_cell_0.5_μm_thick_by_direct_absorption_percent": 11.1}, "structure": {"cell": {"a": 10.264, "b": 5.935, "c": 7.618, "beta": 90.05}, "sites": [["Rb", "2a", 0, 0, 0], ["K", "4c", 0.1674, 0.5209, 0.3192], ["Gd", "2b", 0, 0.0199, 0.5], ["Cr", "4c", 0.1663, 0.5233, 0.7639], ["O", "4c", 0.0882, 0.2904, 0.6839], ["O", "4c", 0.0885, 0.7556, 0.6732], ["O", "4c", 0.1686, 0.5582, 0.976], ["O", "4c", 0.1792, 0.0247, 0.3252]], "relaxed_in": "r²SCAN+U (U = 1 eV on Cr)", "starting_structure": "a calculated one from the Open Quantum Materials Database"}, "ground_state": {"method": "r²SCAN+U", "program": "dft", "energy_above_hull_meV_per_atom": 73, "magnetic_order": "ferromagnetic", "kind_of_order_is_decided_in_this_method": false}, "notes_on_the_results": {"notes": ["Every transition is moved up by 1.72 eV, which makes the least direct gap 2.34 eV, as in HSE06. The band gap in HSE06 is 2.31 eV, and without phonons nothing is absorbed between the two.", "The transition across r²SCAN+U's least direct gap, at the zone-boundary point k = (1, 0, 0), is weak: its Kane energy 2|p|²/m is 0.02 eV, as a mean over polarisations. No transition at that point up to 3.0 eV higher has a mean Kane energy of 1 eV.", "The polarisations' onsets lie close together: their spread, from where one reaches 1 per μm to where all do, is 0.05 eV.", "Up to 9 eV, the mean ε₂, smoothed by 0.1 eV, has peaks of 3.6 at 2.7 eV, 1.9 at 4.8 eV, 1.9 at 5.8 eV and 5.1 at 6.9 eV.", "The mean index rises by 0.4525 from 656 to 486 nm, for an Abbe number of 2.4, which doesn't count, since the crystal absorbs at or near those wavelengths.", "Sunlight (AM1.5G) offers 8.9 mA/cm² above the band gap of 2.31 eV, of which a film 500 nm thick on a mirror, with no reflection at its front, absorbs 6.0. With only the radiative loss of a perfect absorber with that gap, a film's efficiency would be 11.1%. That is as uncertain as the absorption near the edge.", "The shift exceeds the gap that it corrects, so the strength of the absorption near the edge is uncertain. Where that absorption is strong, the index is uncertain too, even at long wavelengths. In a magnet one shift for all transitions is crude, and those within an ion's own shell, which colour many such crystals, are missing. r²SCAN+U misplaces the f levels of Gd, so the transitions from or to them are unreliable.", "The remaining notes are on the crystal's structure and ground state.", "The crystal's relaxation began in space group P-3m1 with 14 atoms in the primitive cell, and didn't keep that symmetry.", "The magnetic order is undecided, since the lowest states are too close to rank with confidence."]}, "run_times": {"this_property": ["HSE06 single point with band energies (14 atoms, 36 k-points, bands at 4 k-points, spin-polarised): 41 s on 16 vCPUs (AMD EPYC).", "r²SCAN+U single point with independent-particle optics (14 atoms, 196 k-points, 135 bands, k·p interpolation between the k-points, spin-polarised): 71 s on 16 vCPUs (AMD EPYC).", "r²SCAN+U single point with independent-particle optics (14 atoms, 196 k-points, 1 k-point for the optics, 42 empty bands, spin-polarised): 83 s on 16 vCPUs (AMD EPYC).", "Together these used 52 vCPU-minutes."]}}